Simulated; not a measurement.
{"formula": "LaAg3Al", "space_group": "I4mm", "property": "Bader charges", "method": {"name": "r²SCAN, with Bader's analysis of the density", "program": "our DFT code", "known_error": "In our tests on over 100 crystals, our DFT code's and VASP's mean charges of an element differed by 0.01 e in the median, and by about 0.3 e at most, in perchlorates, where our DFT code's match a calculation with all the electrons."}, "notes": ["Sites are numbered by element in the order of the structure's list, and are given only where an element's atoms differ by 0.05 e or more.", "A Bader charge is not an oxidation state: in a salt it's usually smaller, and in an alloy it also counts how the atoms share the space.", "Our own script averages the atoms' charges, and gives any maximum of the density on a bond between two like atoms of a non-metal or metalloid to those atoms.", "Electrons between the atoms, as in an electride, count as an atom's unless the density has a maximum there."], "structure": {"cell": {"a": 4.37, "c": 11.489}, "sites": [["La", "2a", 0, 0, 0], ["Ag", "2a", 0, 0, 0.3957], ["Ag", "4b", 0, 0.5, 0.2416], ["Al", "2a", 0, 0, 0.6191]], "relaxed_in": "r²SCAN", "starting_structure": "a calculated one from the Alexandria database"}, "values": {"mean_charges_e": {"La": 1.55, "Ag": -0.84, "Al": 0.98}, "charges_of_unlike_sites_e": {"Ag1": -0.91, "Ag2": -0.81}, "mean_basin_volumes_Å3": {"La": 23.9, "Ag": 24.3, "Al": 13.0}}, "ground_state": {"method": "r²SCAN", "program": "our DFT code", "energy_above_hull_meV_per_atom": 86, "magnetic_order": "none"}, "run_times": {"this_property": ["Our DFT code, r²SCAN single point with Bader charges (5 atoms, 864 k-points): 21 s on 4 vCPUs (AMD EPYC)."]}}